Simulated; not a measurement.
{"formula": "BiSeI", "space_group": "Pnma", "property": "relaxed structure and ground state", "method": {"name": "MS2", "program": "VASP 6.6.1", "in_general": "The crystal is relaxed with density functional theory in VASP, a plane-wave PAW code, using MS2, a meta-GGA functional, with spin. DFT starts from a learned potential's guess (PET-MAD or PET-OMat) where that lies near the starting structure, and from the starting structure too where the guess goes far. A few collinear magnetic orders are tried wherever a moment survives, and the relaxation keeps the starting symmetry unless such an order lowers it. All this is at 0 K, for perfectly ordered crystals, without zero-point energy, spin–orbit coupling, a Hubbard U or long-range dispersion forces. VASP gives the energies, forces and stresses, and our own optimiser moves the atoms and the cell, with the stress corrected for the finite cutoff. In our tests, runs on one structure settled in states up to 0.17 eV per atom apart, and volumes were up to 8% too small.", "caveats": ["Spin–orbit coupling, which is left out, may narrow this gap. In our tests on 266 insulators with bismuth, pooled over methods from PBE and r²SCAN to hybrids and G₀W₀, it took 0.45 eV off the gap in the median, and up to 1.7."]}, "structure": {"cell": {"a": 8.756, "b": 4.2, "c": 11.069}, "sites": [["Bi", "4c", 0.1192, 0.25, 0.128], ["Se", "4c", 0.328, 0.25, 0.4583], ["I", "4c", 0.0294, 0.25, 0.6848]], "relaxed_in": "MS2", "starting_structure": "a measured one from the Crystallography Open Database", "before_relaxation": {"space_group": "Pnma", "cell": {"a": 8.697, "b": 4.221, "c": 10.574}, "sites": [["Bi", "4c", 0.1285, 0.25, 0.1275], ["Se", "4c", 0.3306, 0.25, 0.4485], ["I", "4c", 0.0149, 0.25, 0.6718]]}}, "values": {"volume_Å3_per_atom": 33.93, "density_g_per_cm3": 6.77, "formation_energy_eV_per_atom": -0.401, "band_gap_eV": 1.77, "least_direct_gap_eV": 1.8, "magnetic_order": "none"}, "measured": ["Measured at an unlisted temperature: a = 8.697 Å, b = 4.221 Å and c = 10.574 Å (Braun and DiSalvo, Acta Crystallographica C, 2000; COD 2010577). The relaxed volume is 4.9% larger. In the measured cell, the relaxed fractional coordinates put every atom within 0.19 Å of its measured place."], "notes_on_the_results": {"notes": ["Relaxed BiSeI: space group Pnma, 12 atoms in the primitive cell, 33.93 Å³ per atom, 6.77 g/cm³", "Neighbours: Bi has 3 Se (1 at 2.72 and 2 at 2.86 Å) and 4 I (2 at 3.22 and 2 at 3.78 Å). Se has 3 Bi (1 at 2.72 and 2 at 2.86 Å). I has 4 Bi (2 at 3.22 and 2 at 3.78 Å, the nearest two 81° apart).", "The strongest bonds, judged by their lengths, form chains, and the shortest contact between those is Se–I at 3.62 Å.", "Formation energy: −0.401 eV per atom, from rhombohedral Bi (space group R-3m), trigonal Se (space group P3_121) and solid I₂ (space group Cmce).", "Magnetism: no moments survive from a start with parallel spins.", "Band gap (MS2): 1.77 eV, indirect, from a point near k = (0.04, 0, 0.36) to a point near k = (0.26, 0, 0.33). At their nearest, the two edges' k-points lie 0.15 Å⁻¹ apart. The least direct gap is 1.80 eV, at a point near k = (0.26, 0, 0.33). Spin–orbit coupling, which is left out, may narrow this gap. In our tests on 266 insulators with bismuth, pooled over methods from PBE and r²SCAN to hybrids and G₀W₀, it took 0.45 eV off the gap in the median, and up to 1.7. Here k is in the reciprocal axes of the conventional cell."]}, "run_times": {"this_calculation": ["VASP, MS2 single point (12 atoms, 12 k-points, spin-polarised, light settings): 7.4 min on 4 vCPUs (AMD EPYC).", "The learned potential PET-OMat, finite-difference Hessian to precondition DFT's relaxation, 2 runs (12 atoms): 8 to 10 s each on 4 vCPUs (AMD EPYC).", "VASP, MS2 relaxation (12 atoms, 12 k-points, 5 steps): 11 min on 4 vCPUs (AMD EPYC).", "VASP, MS2 relaxation (12 atoms, 60 k-points, 3 steps): 4.1 min on 16 vCPUs (Intel Xeon).", "VASP, MS2 single point with band energies (12 atoms, 30 k-points, bands at 134 k-points): 9.4 min on 16 vCPUs (Intel Xeon).", "Together these used 4.9 vCPU-hours."]}}